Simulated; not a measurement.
{"series": "Scattering at the faces of Cu (fcc), with one adsorbed S in the cell", "what_changes": "the face", "about": "These values are gathered from the members' own records, and the series may have further members that aren't given here. A pair of members is compared in the methods that have both. The methods disagree on it if two put it in opposite orders, each by more than any stated margin, and it's otherwise too close to tell if one is within that margin. Signs are counted likewise. A percentage is null where the mean size is within the margin. Agreement between methods doesn't show that they're right.", "quantities": [{"quantity": "the defect's cross-section, in Å²", "methods_and_checks": ["Plane-wave PAW DFT in the DFT code gave the probabilities with which the face reflects each Bloch state at the Fermi level of a half-infinite crystal into each other one. Boltzmann's equation then gave what that costs a current along the face, with the crystal's own band velocities and one mean free path for all states. Nothing is fitted. Structures were relaxed in r²SCAN (with rVV10 under a sheet), in cells about 1 nm wide, but for steps and ordered layers. A learned potential first relaxed any defects and roughness, and annealed or melted any cover that was laid at random, which may have ordered. All methods share those structures. Faces and their endings were chosen by their geometry, and not by their energies. drift_lost is 0 for a face that keeps every electron's velocity along it, and 1 for a diffuse one, and it passes 1 where electrons are turned back. One minus it is the specularity that gives a thick film the same resistivity under Fuchs' boundary condition on this crystal's own Fermi surface. That isn't the one that the free-electron formula would fit, nor the share that keeps its wavevector. The added resistivity times the thickness is for one such face on a film that is much thicker than the mean free path, and doesn't depend on that path. Both are means over the current's directions in the face, unless one is named. A point defect's cross-section is the rise in drift_lost over the flat bare face's, times the area for each defect. The atoms are frozen. Left out are roughness on scales beyond the cell, any conduction by surface states or by a covering layer itself, collisions while an electron lingers at the face, and a thin film's own quantised bands. This method missed its lab check. The main method differed from 14 measured rises in resistivity of thin single-crystal films, of 6 elemental metals, by a factor of 1.8 on average (all too low), with a guessed roughness or cover and the other face diffuse. In the one magnet it was over fourfold too low. It differed from 12 measured effects of covering or roughening a face by a factor of 2.0 on average, and on differences between one metal's covers did hardly better than predicting none. Nearly all of those measurements are from one laboratory. No compound has a firm check. Earlier calculations of scattering at faces missed too. For adsorbates in eight small cells, a cutoff of 570 eV, a thicker slab and a denser self-consistent mesh each moved drift_lost by at most 1.5%, four times the summed k-points by at most 3% (but one bare face's by 7%), and a deeper and finer relaxation by at most 6%. Cells 1.5 times as wide moved it by at most 3% for four rough faces and by +13% for an oxidised one, and raised four lone adsorbates' cross-sections by 0 to 23%. A smearing of 0.2 eV can itself change a face's reflections. Quantum wave packets, in tight-binding models fitted to DFT, were run on wide unrelaxed films 4 to 10 nm thick, with a lifetime of 15 fs. Their rise over the bulk's resistivity was the following multiple of this model's for the same finite film: 1.07 to 1.4 for rough Cu(111) and Cu(100), 1.4 to 1.6 for rough Rh(111), 1.6 to 2.4 for rough Mo(100), 0.8 to 0.9 for flat Cu(111), 1.2 to 1.3 for flat Rh(111), and 1.6 to 1.9 for flat Mo(100). On flat Cu(100) they gave a rise of 2 to 4%, where this model gives under 0.5%."], "members": [{"member": "Cu(111)", "note": "It has one in each 89 Å².", "r²SCAN": 21.5, "PBEsol": 21.8, "LAK": 21.1}, {"member": "Cu(100)", "note": "It has one in each 102 Å².", "r²SCAN": 38.9, "PBEsol": 39.2, "LAK": 38.7}, {"member": "Cu(110)", "note": "It has one in each 108 Å².", "r²SCAN": 33.5, "PBEsol": 34.0, "LAK": 33.0}], "agreement": {"margin": 1.5, "all methods": {"on_each_member's_sign": {"agree": 3, "disagree": 0}, "on_each_pair's_order": {"agree": 3, "disagree": 0}}, "PBEsol against r²SCAN": {"on_each_member's_sign": {"agree": 3, "disagree": 0}, "on_each_pair's_order": {"agree": 3, "disagree": 0}, "mean_difference": 0.367, "mean_absolute_difference_as_percent_of_the_mean_size": 1.2, "mean_absolute_difference_in_changes_between_members_as_percent_of_their_mean_size": 1.1}, "LAK against r²SCAN": {"on_each_member's_sign": {"agree": 3, "disagree": 0}, "on_each_pair's_order": {"agree": 3, "disagree": 0}, "mean_difference": -0.367, "mean_absolute_difference_as_percent_of_the_mean_size": 1.2, "mean_absolute_difference_in_changes_between_members_as_percent_of_their_mean_size": 1.7}}}, {"quantity": "the rise in resistivity times thickness for one defect on each nm², in µΩ cm nm", "methods_and_checks": ["Plane-wave PAW DFT in the DFT code gave the probabilities with which the face reflects each Bloch state at the Fermi level of a half-infinite crystal into each other one. Boltzmann's equation then gave what that costs a current along the face, with the crystal's own band velocities and one mean free path for all states. Nothing is fitted. Structures were relaxed in r²SCAN (with rVV10 under a sheet), in cells about 1 nm wide, but for steps and ordered layers. A learned potential first relaxed any defects and roughness, and annealed or melted any cover that was laid at random, which may have ordered. All methods share those structures. Faces and their endings were chosen by their geometry, and not by their energies. drift_lost is 0 for a face that keeps every electron's velocity along it, and 1 for a diffuse one, and it passes 1 where electrons are turned back. One minus it is the specularity that gives a thick film the same resistivity under Fuchs' boundary condition on this crystal's own Fermi surface. That isn't the one that the free-electron formula would fit, nor the share that keeps its wavevector. The added resistivity times the thickness is for one such face on a film that is much thicker than the mean free path, and doesn't depend on that path. Both are means over the current's directions in the face, unless one is named. A point defect's cross-section is the rise in drift_lost over the flat bare face's, times the area for each defect. The atoms are frozen. Left out are roughness on scales beyond the cell, any conduction by surface states or by a covering layer itself, collisions while an electron lingers at the face, and a thin film's own quantised bands. This method missed its lab check. The main method differed from 14 measured rises in resistivity of thin single-crystal films, of 6 elemental metals, by a factor of 1.8 on average (all too low), with a guessed roughness or cover and the other face diffuse. In the one magnet it was over fourfold too low. It differed from 12 measured effects of covering or roughening a face by a factor of 2.0 on average, and on differences between one metal's covers did hardly better than predicting none. Nearly all of those measurements are from one laboratory. No compound has a firm check. Earlier calculations of scattering at faces missed too. For adsorbates in eight small cells, a cutoff of 570 eV, a thicker slab and a denser self-consistent mesh each moved drift_lost by at most 1.5%, four times the summed k-points by at most 3% (but one bare face's by 7%), and a deeper and finer relaxation by at most 6%. Cells 1.5 times as wide moved it by at most 3% for four rough faces and by +13% for an oxidised one, and raised four lone adsorbates' cross-sections by 0 to 23%. A smearing of 0.2 eV can itself change a face's reflections. Quantum wave packets, in tight-binding models fitted to DFT, were run on wide unrelaxed films 4 to 10 nm thick, with a lifetime of 15 fs. Their rise over the bulk's resistivity was the following multiple of this model's for the same finite film: 1.07 to 1.4 for rough Cu(111) and Cu(100), 1.4 to 1.6 for rough Rh(111), 1.6 to 2.4 for rough Mo(100), 0.8 to 0.9 for flat Cu(111), 1.2 to 1.3 for flat Rh(111), and 1.6 to 1.9 for flat Mo(100). On flat Cu(100) they gave a rise of 2 to 4%, where this model gives under 0.5%."], "members": [{"member": "Cu(111)", "note": "It has one in each 89 Å².", "r²SCAN": 2.51, "PBEsol": 2.52, "LAK": 2.48}, {"member": "Cu(100)", "note": "It has one in each 102 Å².", "r²SCAN": 4.44, "PBEsol": 4.5, "LAK": 4.42}, {"member": "Cu(110)", "note": "It has one in each 108 Å².", "r²SCAN": 4.4, "PBEsol": 4.46, "LAK": 4.35}], "agreement": {"margin": 0.2, "all methods": {"on_each_member's_sign": {"agree": 3, "disagree": 0}, "on_each_pair's_order": {"agree": 2, "disagree": 0, "too_close_to_tell": 1}}, "PBEsol against r²SCAN": {"on_each_member's_sign": {"agree": 3, "disagree": 0}, "on_each_pair's_order": {"agree": 2, "disagree": 0, "too_close_to_tell": 1}, "mean_difference": 0.0433, "mean_absolute_difference_as_percent_of_the_mean_size": 1.1, "mean_absolute_difference_in_changes_between_members_as_percent_of_their_mean_size": 2.6}, "LAK against r²SCAN": {"on_each_member's_sign": {"agree": 3, "disagree": 0}, "on_each_pair's_order": {"agree": 2, "disagree": 0, "too_close_to_tell": 1}, "mean_difference": -0.0333, "mean_absolute_difference_as_percent_of_the_mean_size": 0.9, "mean_absolute_difference_in_changes_between_members_as_percent_of_their_mean_size": 1.6}}}]}